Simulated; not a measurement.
{"series": "Guests put into the same voids of amorphous Ru₇₀Ta₃₀, in which only the guest changes", "guest": "Re", "host": "amorphous Ru₇₀Ta₃₀", "what": "One extra Re atom, put in turn into each cell's roomiest void and the roomiest that lies 4.5 Å or more from that, and the lowest way that was found out of the place in which it comes to rest. That can be the site of a host atom, which it has pushed away. These are single hops, often uphill or with neighbours moving too, and not a path across the film.", "method": "Plane-wave PAW DFT in our DFT code, in neutral cells at the host's own lattice, with a Gaussian smearing of 0.1 eV and no vibrational terms. r²SCAN relaxed the atoms to about 0.025 eV/Å, and ran climbing-image elastic bands to 0.06, at the one k-point (¼, ¼, ¼) and without the program's default test that a top has only one unstable direction. Its energies are single points with a search for lower electronic states, on a shifted 2×2×2 mesh, with a smooth cutoff centred on 510 eV, and are extrapolated to no smearing. PBEsol and RPBE have the same structures, scaled to the host's volume in that functional, with no relaxation or search of their own, so a very low barrier can come out negative. They start from r²SCAN's state, or for a foreign guest from V to Ni afresh, with a moment on it.", "search": "The learned potential PET-MAD-S 1.6 let the guest fall, up to six times, to any lower state that it found within 2 Å or behind a barrier under 0.3 eV. It then pulled it in up to 16 directions until it rested in a well 2 Å or more away, and relaxed up to six of those paths. r²SCAN ran up to four of the lowest. From r²SCAN's start, another learned potential then made bands to up to 32 points around the guest, and r²SCAN ran up to three of the lowest. Where r²SCAN met a lower start, both searches proposed again from there, for up to six rounds in all. r²SCAN's lowest band from the last start that moves the guest 1.8 Å or more is given, with any that ends in a well preferred.", "definitions": "The solution energy is the cell's with the guest, less the host's and that of an atom of the guest's element. Where the host relaxed to a lower state once the guest was taken out, that state is the reference (host_settled_by_eV). The barrier is the path's top over its start, and the top over the element is the sum of those two. Any settling of the glass along the path counts in its top and end. An element's reference is its crystal, relaxed in each functional: hexagonal close-packed Re. A rate is (kT/h) exp(−barrier/kT), with that prefactor assumed, for a guest that is already at the start. It ignores the hop back, and so is no rate of diffusion. Neighbours lie within 0.45 Å of the sum of the two covalent radii. Charges and volumes are Bader's, and are null where the program warned of unstable basins at or beside the guest, and for Be, whose charges proved erratic. Moments are Hirshfeld's, and in a host that is otherwise no magnet a small one on the cell alone may be an artefact. atoms_near lists those within 3.6 Å of the guest, by their x, y and z from it in Å. band is at the one k-point, and gives each image's distance of the guest from its start in Å, and its energy in eV. Of the other bands, an unfinished one was usually stopped as too high, so its top is no saddle, and one to no well ends under 0.05 eV below its top. band's_warnings are the program's own codes. estimated_change_at_a_relaxed_volume_eV comes from the pressures and the bulk modulus, and isn't included in any value.", "lab_check": "This missed its check. In 16 scored cases in glasses of metals alone, the main method's mean barrier was on average 48% from the measured activation energy of diffusion (Hahn et al., 1987; Dörner and Mehrer, 1991; Sharma et al., 1994; Faupel et al., 2003; Rigoni et al., 2024), and too low in all, where our mark was 20%. So these single hops' barriers and rates shouldn't be taken for those of long-range diffusion. Changes between guests in one glass were off by a mean of 0.18 eV, or 65% of their measured size, and 8 of the 8 over 0.3 eV had the right sign. Ag's mean barrier in CuZr was 32% over a doubtful measurement that we had set aside beforehand. No solution energy was checked.", "known_errors": "Sites differ, so in nitrides and carbides a case's mean solution energy has a standard error of about 0.24 eV (34% of its typical size), and its mean barrier one of 0.23 eV (18%). In other hosts those are 0.16 eV (26%) and 0.18 eV (16%). A missed path leaves a barrier too high, and a missed site leaves a solution energy too high and usually its barrier too low. A settling of the glass that no run exposed counts as binding, and leaves a solution energy too low. The later rounds of the search lowered the first round's top by over 0.1 eV in 161 of 791 voids. In 5% of hops the motion across the top is chiefly the host's, so the barrier of the guest's own step may differ. In 15 cases, a search twice as hard from another seed moved 90 solution energies by a mean of 0.24 eV (31% of their mean size): 22 down and 14 up by over 0.1 eV, and at worst by 2.0. It moved 88 barriers by a mean of 0.29 eV (22% of their mean size): 22 down and 24 up by over 0.1 eV, and at worst by 2.5. It moved those 15 cases' mean barriers by a mean of 0.16 eV (12% of their mean size). Going from the one k-point to the mesh moved 1309 barriers of voids and vacancies by a mean of 0.05 eV (5% of their mean size), and a 3×3×3 mesh then moved 16 voids' barriers by a mean of 0.02 eV (1% of their mean size). VASP's r²SCAN, on the same structures, differed from 23 barriers by a mean of 0.005 eV (0.5% of their mean size). The test of a top's order left 13 voids' barriers unchanged, 12 of them in metallic glasses. Three more, in trial cells of nitrides, gave no comparison, as the repeat found a lower start. No larger cell was tried.", "the_host": {"cells": "3 periodic cells with no surface, chosen from four or five for a low energy and no strong Bragg peak, though so small a cell can be partly ordered or demixed. Learned potentials quenched them from the melt (NEP89, under 1 GPa, at about 100 K/ps; PET-MAD-S 1.6 at about 60 K/ps). The learned PET-MAD-S 1.6 annealed each briefly and kept whichever of 460 or more local disturbances, swaps of unlike atoms among them, lowered it, and r²SCAN relaxed it to about zero stress. Such a glass can still settle further, and a deposited film can be more porous, less pure or crystalline.", "atoms_in_a_cell": {"Ru": 70, "Ta": 30}, "in_r²SCAN_without_spin": {"density_g_cm3": 13.65, "one_cell's_rough_bulk_modulus_GPa": 280, "states_at_the_Fermi_level_per_eV_and_atom": 0.82, "mean_Bader_charges_e": {"Ru": -0.55, "Ta": 1.28}}}, "over_the_voids": {"solution_energy_eV": {"count": 6, "mean": {"r²SCAN": 0.29, "PBEsol": 0.23, "RPBE": 0.25}, "r²SCAN's_range": [-0.3, 0.8], "r²SCAN's_standard_error": 0.18, "methods'_agreement_beyond_0.05_eV": {"on_each_member's_sign": {"agree": 6, "disagree": 0}, "on_each_pair's_order": {"agree": 15, "disagree": 0}}}, "barrier_eV": {"count": 6, "mean": {"r²SCAN": 1.63, "PBEsol": 1.66, "RPBE": 1.53}, "r²SCAN's_range": [0.72, 3.01], "r²SCAN's_standard_error": 0.33, "methods'_agreement_beyond_0.05_eV": {"on_each_member's_sign": {"agree": 6, "disagree": 0}, "on_each_pair's_order": {"agree": 14, "disagree": 0, "too_close_to_tell": 1}}}, "top_over_the_element_eV": {"count": 6, "mean": {"r²SCAN": 1.93, "PBEsol": 1.89, "RPBE": 1.78}, "r²SCAN's_range": [1.16, 2.72], "r²SCAN's_standard_error": 0.27, "methods'_agreement_beyond_0.05_eV": {"on_each_member's_sign": {"agree": 6, "disagree": 0}, "on_each_pair's_order": {"agree": 14, "disagree": 0, "too_close_to_tell": 1}}}}, "voids": [{"cell": 1, "solution_energy_eV": {"r²SCAN": 0.65, "PBEsol": 0.66, "RPBE": 0.62}, "barrier_eV": {"r²SCAN": 1.93, "PBEsol": 1.81, "RPBE": 1.7}, "top_over_the_element_eV": {"r²SCAN": 2.58, "PBEsol": 2.47, "RPBE": 2.32}, "end_over_start_eV": {"r²SCAN": 0.71, "PBEsol": 0.56, "RPBE": 0.61}, "log10_of_the_hop's_rate_per_s": {"100 °C": {"r²SCAN": -13.2, "PBEsol": -11.6, "RPBE": -10.1, "spread": 3.1}, "400 °C": {"r²SCAN": -1.3, "PBEsol": -0.4, "RPBE": 0.4, "spread": 1.7}}, "in_r²SCAN": {"start's_distance_from_the_void_Å": 1.4, "at_the_start": {"neighbours": {"Ru": {"count": 7, "shortest_Å": 2.5, "mean_Å": 2.77}, "Ta": {"count": 5, "shortest_Å": 2.65, "mean_Å": 2.83}}, "charge_e": -0.38, "volume_Å³": 16.8, "moment_μB": 0.0}, "host_atoms_displaced_over_1_Å_at_the_start": {"Ru": 9, "Ta": 4}, "rise_in_the_cell's_pressure_on_insertion_GPa": 2.75, "estimated_change_at_a_relaxed_volume_eV": {"solution_energy": -0.13, "barrier": -0.06}, "at_the_top": {"neighbours": {"Ru": {"count": 8, "shortest_Å": 2.42, "mean_Å": 2.75}, "Ta": {"count": 4, "shortest_Å": 2.63, "mean_Å": 2.91}}, "charge_e": -0.14, "volume_Å³": 15.9, "moment_μB": 0.0, "atoms_near": "Ru 0.71 1.16 2.01; Ru 1.98 0.17 -1.46; Ru -1.80 -1.64 -0.61; Ta -1.11 1.47 -1.88; Ru 0.77 -2.21 -1.26; Ta 1.97 -1.37 1.24; Ru 0.88 2.55 -0.62; Ru -0.61 -2.10 1.75; Ta -1.78 0.18 2.26; Ru -0.29 -0.55 -3.02; Ru -3.02 1.27 0.04; Ta -1.35 3.06 0.73; Ru 2.99 1.76 0.57"}, "moving_most_across_the_top": "Ru, 5.7 Å from the guest", "at_the_end": {"neighbours": {"Ru": {"count": 8, "shortest_Å": 2.52, "mean_Å": 2.79}, "Ta": {"count": 4, "shortest_Å": 2.63, "mean_Å": 2.81}}, "charge_e": -0.32, "volume_Å³": 17.0, "moment_μB": 0.0}, "jump_Å": 2.43, "neighbours_left_behind": 6, "other_atoms_that_moved_over_1_Å": ["Ru 2.5", "Ru 2.2", "Ta 2.2", "Ru 2.0", "Ru 1.7", "Ta 1.1"], "band": [[0.0, 0.0], [0.2, 0.66], [0.9, 1.02], [1.0, 1.03], [1.0, 1.2], [1.1, 1.34], [1.2, 1.78], [1.4, 1.73], [1.6, 1.71], [2.1, 1.08], [2.4, 0.44]], "other_bands'_tops_eV": ["2.42 (unfinished)", "3.56 (unfinished)", "3.63 (unfinished)", "3.68 (unfinished)"], "moved_with_spin": false, "rise_in_the_cell's_pressure_from_start_to_top_GPa": 0.58}}, {"cell": 1, "took_the_site_of_a_host_atom": "Ru", "solution_energy_eV": {"r²SCAN": 0.8, "PBEsol": 0.76, "RPBE": 0.74}, "barrier_eV": {"r²SCAN": 1.02, "PBEsol": 1.16, "RPBE": 0.94}, "top_over_the_element_eV": {"r²SCAN": 1.82, "PBEsol": 1.93, "RPBE": 1.68}, "end_over_start_eV": {"r²SCAN": 0.42, "PBEsol": 0.53, "RPBE": 0.43}, "log10_of_the_hop's_rate_per_s": {"100 °C": {"r²SCAN": -0.9, "PBEsol": -2.8, "RPBE": 0.1, "spread": 2.9}, "400 °C": {"r²SCAN": 5.5, "PBEsol": 4.4, "RPBE": 6.1, "spread": 1.7}}, "in_r²SCAN": {"start's_distance_from_the_void_Å": 1.9, "at_the_start": {"neighbours": {"Ru": {"count": 9, "shortest_Å": 2.58, "mean_Å": 2.82}, "Ta": {"count": 4, "shortest_Å": 2.68, "mean_Å": 2.92}}, "charge_e": -0.23, "volume_Å³": 17.1, "moment_μB": 0.0}, "host_atoms_displaced_over_1_Å_at_the_start": {"Ru": 2, "Ta": 1}, "rise_in_the_cell's_pressure_on_insertion_GPa": 2.64, "estimated_change_at_a_relaxed_volume_eV": {"solution_energy": -0.12, "barrier": -0.1}, "at_the_top": {"neighbours": {"Ru": {"count": 7, "shortest_Å": 2.37, "mean_Å": 2.6}, "Ta": {"count": 4, "shortest_Å": 2.78, "mean_Å": 3.06}}, "charge_e": 0.02, "volume_Å³": 16.0, "moment_μB": 0.0, "atoms_near": "Ru -0.76 1.68 1.49; Ru -1.94 -0.65 -1.25; Ru 1.93 -1.46 0.37; Ru -0.82 -2.41 0.42; Ru 0.58 0.61 -2.46; Ta 1.64 2.21 -0.36; Ru 1.92 0.74 1.96; Ru 0.24 -1.24 2.70; Ta 0.54 -2.25 -1.90; Ta -1.31 2.16 -1.98; Ta -2.82 0.07 1.60"}, "moving_most_across_the_top": "Ru, 2.4 Å from the guest", "at_the_end": {"neighbours": {"Ru": {"count": 9, "shortest_Å": 2.46, "mean_Å": 2.81}, "Ta": {"count": 4, "shortest_Å": 2.72, "mean_Å": 3.02}}, "charge_e": -0.15, "volume_Å³": 16.8, "moment_μB": 0.0}, "jump_Å": 2.03, "neighbours_left_behind": 5, "other_atoms_that_moved_over_1_Å": ["Ru 2.3", "Ta 2.0", "Ru 1.9", "Ru 1.4"], "band": [[0.0, 0.0], [0.3, 0.37], [0.7, 0.75], [1.2], [1.4, 0.96], [1.9, 0.59], [2.0, 0.37]], "other_bands'_tops_eV": ["1.32", "2.08 (unfinished)"], "moved_with_spin": false, "rise_in_the_cell's_pressure_from_start_to_top_GPa": 0.9}}, {"cell": 2, "solution_energy_eV": {"r²SCAN": 0.34, "PBEsol": 0.21, "RPBE": 0.28}, "barrier_eV": {"r²SCAN": 1.75, "PBEsol": 1.84, "RPBE": 1.67}, "top_over_the_element_eV": {"r²SCAN": 2.09, "PBEsol": 2.06, "RPBE": 1.95}, "end_over_start_eV": {"r²SCAN": 1.66, "PBEsol": 1.87, "RPBE": 1.62}, "log10_of_the_hop's_rate_per_s": {"100 °C": {"r²SCAN": -10.7, "PBEsol": -12.0, "RPBE": -9.7, "spread": 2.3}, "400 °C": {"r²SCAN": 0.1, "PBEsol": -0.7, "RPBE": 0.6, "spread": 1.3}}, "in_r²SCAN": {"start's_distance_from_the_void_Å": 0.6, "at_the_start": {"neighbours": {"Ru": {"count": 6, "shortest_Å": 2.53, "mean_Å": 2.69}, "Ta": {"count": 5, "shortest_Å": 2.54, "mean_Å": 2.77}}, "charge_e": -0.56, "volume_Å³": 16.8, "moment_μB": 0.0, "atoms_near": "Ru -1.67 0.82 -1.71; Ta 1.84 0.31 1.73; Ru 0.52 -1.21 -2.22; Ta -1.50 -2.05 -0.77; Ru 0.79 -2.50 0.43; Ru 0.17 2.66 0.02; Ru -2.45 0.64 0.87; Ta -0.93 -1.32 2.14; Ta 2.04 1.38 -1.24; Ru 2.76 -1.14 -0.57; Ta -0.69 2.09 2.37"}, "host_atoms_displaced_over_1_Å_at_the_start": {"Ru": 1}, "rise_in_the_cell's_pressure_on_insertion_GPa": 2.45, "estimated_change_at_a_relaxed_volume_eV": {"solution_energy": -0.1, "barrier": -0.08}, "at_the_top": {"neighbours": {"Ru": {"count": 8, "shortest_Å": 2.58, "mean_Å": 2.8}, "Ta": {"count": 5, "shortest_Å": 2.64, "mean_Å": 2.97}}, "charge_e": -0.23, "volume_Å³": 16.5, "moment_μB": 0.0, "atoms_near": "Ru 2.31 -0.47 1.05; Ru -2.15 1.44 0.01; Ru 0.08 -1.80 1.86; Ta -2.10 -1.43 0.71; Ta 0.00 1.80 -2.01; Ru -1.78 -0.22 -2.04; Ru 1.33 -2.05 -1.21; Ta 1.59 2.17 0.49; Ru 2.27 0.33 -1.54; Ru -1.72 0.55 2.54; Ta 0.97 0.71 3.03; Ru -0.39 2.74 1.87; Ru 0.50 -0.48 -3.43; Ta -1.01 -2.61 -2.15"}, "moving_most_across_the_top": "the guest", "at_the_end": {"neighbours": {"Ru": {"count": 8, "shortest_Å": 2.46, "mean_Å": 2.77}, "Ta": {"count": 4, "shortest_Å": 2.63, "mean_Å": 2.85}}, "charge_e": -0.23, "volume_Å³": 16.7, "moment_μB": 0.0}, "jump_Å": 2.47, "neighbours_left_behind": 5, "other_atoms_that_moved_over_1_Å": ["Ru 2.4", "Ru 1.5", "Ta 1.3", "Ru 1.2"], "band": [[0.0, 0.0], [0.3, 0.05], [0.4, 0.4], [0.3, 0.4], [0.4, 0.8], [0.7, 0.84], [1.0, 1.09], [1.2, 1.34], [1.6, 1.78], [2.0, 2.0], [2.5, 1.74]], "other_bands'_tops_eV": ["2.10", "2.34", "2.73 (unfinished)", "2.76 (unfinished)"], "moved_with_spin": false, "rise_in_the_cell's_pressure_from_start_to_top_GPa": 0.77}}, {"cell": 2, "took_the_site_of_a_host_atom": "Ru", "solution_energy_eV": {"r²SCAN": -0.3, "PBEsol": -0.42, "RPBE": -0.29}, "barrier_eV": {"r²SCAN": 3.01, "PBEsol": 2.97, "RPBE": 2.84}, "top_over_the_element_eV": {"r²SCAN": 2.72, "PBEsol": 2.56, "RPBE": 2.54}, "end_over_start_eV": {"r²SCAN": 2.87, "PBEsol": 2.89, "RPBE": 2.7}, "log10_of_the_hop's_rate_per_s": {"100 °C": {"r²SCAN": -27.8, "PBEsol": -27.3, "RPBE": -25.4, "spread": 2.4}, "400 °C": {"r²SCAN": -9.4, "PBEsol": -9.1, "RPBE": -8.1, "spread": 1.3}}, "in_r²SCAN": {"start's_distance_from_the_void_Å": 1.6, "at_the_start": {"neighbours": {"Ru": {"count": 9, "shortest_Å": 2.44, "mean_Å": 2.73}, "Ta": {"count": 3, "shortest_Å": 2.77, "mean_Å": 2.93}}, "charge_e": -0.01, "volume_Å³": 16.0, "moment_μB": 0.0, "atoms_near": "Ru -0.83 -2.28 0.16; Ru -0.28 2.52 0.47; Ru 1.11 -1.19 2.01; Ru 1.92 1.37 1.34; Ru -2.53 0.93 0.37; Ta 1.94 1.42 -1.38; Ru 0.16 -0.04 -2.79; Ru -1.52 -0.74 2.23; Ru -1.17 1.86 -1.78; Ta -2.40 -0.63 -1.67; Ta 1.66 -2.01 -1.55; Ru 3.02 -0.65 0.22; Ru 0.29 1.06 3.31"}, "host_atoms_displaced_over_1_Å_at_the_start": {"Ru": 2}, "rise_in_the_cell's_pressure_on_insertion_GPa": 2.29, "estimated_change_at_a_relaxed_volume_eV": {"solution_energy": -0.09, "barrier": -0.02}, "at_the_top": {"neighbours": {"Ru": {"count": 9, "shortest_Å": 2.42, "mean_Å": 2.78}, "Ta": {"count": 4, "shortest_Å": 2.72, "mean_Å": 3.12}}, "charge_e": 0.02, "volume_Å³": 15.8, "moment_μB": 0.0, "atoms_near": "Ru 1.76 0.66 1.53; Ru -1.35 1.56 -1.42; Ru 1.26 0.35 -2.24; Ru -2.06 -0.86 1.43; Ru -1.94 -1.38 -1.19; Ru 0.64 -1.91 1.79; Ru -1.51 1.63 1.54; Ta 1.14 -2.29 -0.93; Ta 0.44 2.81 0.09; Ta 3.03 1.09 -0.68; Ru -0.27 0.06 3.34; Ru 3.05 -1.49 0.36"}, "moving_most_across_the_top": "the guest", "at_the_end": {"neighbours": {"Ru": {"count": 8, "shortest_Å": 2.44, "mean_Å": 2.77}, "Ta": {"count": 4, "shortest_Å": 2.7, "mean_Å": 2.95}}, "charge_e": -0.05, "volume_Å³": 16.4, "moment_μB": 0.0}, "jump_Å": 2.64, "neighbours_left_behind": 6, "other_atoms_that_moved_over_1_Å": ["Ru 2.2", "Ta 2.1", "Ru 1.5", "Ru 1.1"], "band": [[0.0, 0.0], [0.2, 0.93], [0.8, 2.05], [1.3, 2.17], [1.8, 2.56], [2.3, 3.11], [2.6, 2.92]], "other_bands'_tops_eV": ["3.52 (unfinished)", "3.97 (unfinished)", "4.22 (unfinished)", "4.48 (unfinished)"], "moved_with_spin": false, "rise_in_the_cell's_pressure_from_start_to_top_GPa": 0.25}}, {"cell": 3, "solution_energy_eV": {"r²SCAN": 0.45, "PBEsol": 0.4, "RPBE": 0.37}, "barrier_eV": {"r²SCAN": 0.72, "PBEsol": 0.64, "RPBE": 0.67}, "top_over_the_element_eV": {"r²SCAN": 1.16, "PBEsol": 1.04, "RPBE": 1.03}, "end_over_start_eV": {"r²SCAN": 0.64, "PBEsol": 0.55, "RPBE": 0.57}, "log10_of_the_hop's_rate_per_s": {"100 °C": {"r²SCAN": 3.2, "PBEsol": 4.3, "RPBE": 3.9, "spread": 1.1}, "400 °C": {"r²SCAN": 7.8, "PBEsol": 8.4, "RPBE": 8.2, "spread": 0.6}}, "in_r²SCAN": {"start's_distance_from_the_void_Å": 4.2, "at_the_start": {"neighbours": {"Ru": {"count": 10, "shortest_Å": 2.43, "mean_Å": 2.7}, "Ta": {"count": 3, "shortest_Å": 2.77, "mean_Å": 3.15}}, "charge_e": 0.16, "volume_Å³": 14.8, "moment_μB": 0.0, "atoms_near": "Ru -1.70 -0.04 -1.73; Ru -0.76 1.41 1.85; Ru -0.32 -1.34 2.09; Ru 2.54 -0.26 -0.27; Ru -0.99 -2.37 -0.33; Ru 1.36 2.25 0.20; Ru 1.65 0.23 2.16; Ru 1.29 1.21 -2.12; Ta 0.68 -1.31 -2.35; Ru 1.42 -2.71 0.55; Ru -0.73 2.75 -1.44; Ta -2.59 2.00 0.27; Ta -2.94 -0.56 1.60"}, "host_atoms_displaced_over_1_Å_at_the_start": {"Ru": 10, "Ta": 3}, "rise_in_the_cell's_pressure_on_insertion_GPa": 3.09, "estimated_change_at_a_relaxed_volume_eV": {"solution_energy": -0.17, "barrier": 0.01}, "at_the_top": {"neighbours": {"Ru": {"count": 9, "shortest_Å": 2.44, "mean_Å": 2.63}, "Ta": {"count": 3, "shortest_Å": 3.12, "mean_Å": 3.24}}, "charge_e": 0.24, "volume_Å³": 15.1, "moment_μB": 0.0}, "moving_most_across_the_top": "the guest", "at_the_end": {"neighbours": {"Ru": {"count": 8, "shortest_Å": 2.48, "mean_Å": 2.72}, "Ta": {"count": 4, "shortest_Å": 2.69, "mean_Å": 2.88}}, "charge_e": -0.24, "volume_Å³": 16.0, "moment_μB": 0.0}, "jump_Å": 3.24, "neighbours_left_behind": 8, "other_atoms_that_moved_over_1_Å": ["Ru 2.7", "Ru 1.9", "Ru 1.2"], "band": [[0.0, 0.0], [0.3, 0.5], [1.0, 0.79], [1.0, 0.71], [1.4, 0.72], [1.7, 0.67], [2.0, 0.49], [2.0, 0.6], [2.4, 0.67], [2.8, 0.6], [3.2, 0.65]], "band's_warnings": ["neb_end_point"], "other_bands'_tops_eV": ["0.86", "1.67 (unfinished)", "2.25 (unfinished)", "2.25 (unfinished)"], "moved_with_spin": false, "rise_in_the_cell's_pressure_from_start_to_top_GPa": -0.1}}, {"cell": 3, "solution_energy_eV": {"r²SCAN": -0.18, "PBEsol": -0.25, "RPBE": -0.18}, "barrier_eV": {"r²SCAN": 1.37, "PBEsol": 1.52, "RPBE": 1.35}, "top_over_the_element_eV": {"r²SCAN": 1.18, "PBEsol": 1.27, "RPBE": 1.17}, "end_over_start_eV": {"r²SCAN": 0.86, "PBEsol": 0.98, "RPBE": 0.85}, "log10_of_the_hop's_rate_per_s": {"100 °C": {"r²SCAN": -5.6, "PBEsol": -7.6, "RPBE": -5.4, "spread": 2.2}, "400 °C": {"r²SCAN": 2.9, "PBEsol": 1.8, "RPBE": 3.0, "spread": 1.2}}, "host_settled_by_eV": {"r²SCAN": 0.26}, "in_r²SCAN": {"start's_distance_from_the_void_Å": 0.5, "at_the_start": {"neighbours": {"Ru": {"count": 7, "shortest_Å": 2.5, "mean_Å": 2.77}, "Ta": {"count": 4, "shortest_Å": 2.6, "mean_Å": 2.75}}, "charge_e": -0.38, "volume_Å³": 16.6, "moment_μB": 0.0, "atoms_near": "Ru 0.15 2.07 1.39; Ru 1.10 -2.25 0.12; Ru -2.02 0.32 1.51; Ta -1.41 0.50 -2.13; Ru 1.29 -0.56 -2.19; Ru 2.37 1.06 0.30; Ta -1.78 -1.89 -0.50; Ta 0.67 -0.51 2.55; Ta 0.56 2.77 -1.19; Ru -2.08 2.51 -0.38; Ru -0.86 -2.53 1.96"}, "host_atoms_displaced_over_1_Å_at_the_start": {"Ru": 6}, "rise_in_the_cell's_pressure_on_insertion_GPa": 2.13, "estimated_change_at_a_relaxed_volume_eV": {"solution_energy": -0.08, "barrier": -0.07}, "at_the_top": {"neighbours": {"Ru": {"count": 7, "shortest_Å": 2.43, "mean_Å": 2.73}, "Ta": {"count": 5, "shortest_Å": 2.73, "mean_Å": 3.01}}, "charge_e": -0.26, "volume_Å³": 17.4, "moment_μB": 0.0, "atoms_near": "Ru 0.11 -1.41 -1.98; Ru -1.60 1.54 1.04; Ru 0.81 1.68 1.72; Ru 0.02 -2.53 0.39; Ta 2.00 0.79 -1.68; Ru 2.36 -1.55 -0.24; Ta -0.58 -0.79 2.67; Ru 1.91 -0.87 2.09; Ta -0.65 2.72 -1.09; Ta -2.63 0.43 -1.50; Ru -0.63 1.16 -3.02; Ta -2.70 -2.05 -0.18"}, "moving_most_across_the_top": "Ru, 2.5 Å from the guest", "at_the_end": {"neighbours": {"Ru": {"count": 8, "shortest_Å": 2.5, "mean_Å": 2.79}, "Ta": {"count": 4, "shortest_Å": 2.72, "mean_Å": 2.87}}, "charge_e": -0.21, "volume_Å³": 16.7, "moment_μB": 0.0}, "jump_Å": 2.43, "neighbours_left_behind": 5, "other_atoms_that_moved_over_1_Å": ["Ru 2.6", "Ru 1.1"], "band": [[0.0, 0.0], [0.4, 0.07], [0.7, 0.19], [1.0, 1.07], [1.2, 1.28], [1.4, 0.97], [1.9, 1.02], [2.3, 0.74], [2.4, 0.3], [2.5, 0.7], [2.4, 0.75]], "band's_warnings": ["neb_end_point"], "other_bands'_tops_eV": ["1.49 (unfinished)", "1.59 (unfinished)", "1.78 (unfinished)", "2.19 (unfinished)", "2.30 (unfinished)"], "moved_with_spin": false, "rise_in_the_cell's_pressure_from_start_to_top_GPa": 0.83}}], "run_times": ["a search for paths on the learned potential PET-MAD-S 1.6 (101 atoms): 3,173 s on 16 vCPUs (Intel Xeon).", "r²SCAN relaxations and elastic bands in our DFT code, for a guest in a void, 13 runs (101 atoms): 61 to 131 s each on one H100.", "searches for saddles and their ends with a learned potential, and not DFT, 6 runs (101 atoms): 20 to 111 s each on one shared H100.", "searches for lower electronic states, and single points in r²SCAN, PBEsol and RPBE, in our DFT code, 8 runs (100 to 101 atoms): 56 to 173 s each on one H100.", "a search for paths on the learned potential PET-MAD-S 1.6 (101 atoms): 2,362 s on 4 vCPUs (AMD EPYC).", "r²SCAN relaxation of an element's crystal in our DFT code (2 atoms): 13 s on 8 vCPUs (AMD EPYC).", "PBEsol relaxation of an element's crystal in our DFT code (2 atoms): 9 s on 8 vCPUs (AMD EPYC).", "RPBE relaxation of an element's crystal in our DFT code (2 atoms): 10 s on 8 vCPUs (AMD EPYC).", "searches for lower electronic states, and single points in r²SCAN, PBEsol and RPBE, in our DFT code, 2 runs (100 atoms): 44 to 48 s each on one H200."]}